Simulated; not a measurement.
{"formula": "Tl3Mg2VF9", "space_group": "P-3m1", "property": "relaxed structure and formation energy", "method": {"name": "r²SCAN+U (U = 1 eV on V)", "program": "our DFT code", "known_error": "On oxides and halides with a U in our tests, it missed measured formation enthalpies by 0.03 eV per atom and volumes by 1% on average. Its competing phases and elements may have used any of our builds. Put on one zero, their energies agreed within 0.13 meV per atom in nine of ten, but about one magnetic run in fifty ended in another state."}, "notes": ["A learned potential took the relaxation's first steps, and DFT finished it. No distortion of lower symmetry was looked for, except any that an order of spins or orbitals brings, so the crystal may be unstable against one.", "The values with spin–orbit coupling rest on a further run, with no atom moved and the spins started along c. All the others leave it out. In our tests on six compounds, our DFT code and VASP differed by 0.01 eV per atom on average in the coupling's effect on the formation energy.", "The hull is built from a list of measured and predicted phases of these elements, in the same method. Most of those were relaxed by a learned potential and then loosely by DFT, which in a few left the potential's cell as it was.", "The energies of the metals with a U, and of O₂, F₂ and Cl₂, each have a shift that is fitted to measured formation enthalpies.", "In our tests on fluorides of Cr and Co, the method favoured the metal's higher valence by about 0.2 eV per metal atom, which bears on the energy above the hull.", "A label such as Tl1 counts that element's sites, in the structure's order.", "The formation energy is relative to hcp Tl, hcp Mg, V's fitted energy and F₂'s fitted energy.", "Our list of phases has no other structure of this formula, so none was compared.", "In our tests on five chlorides and bromides, the gap in r²SCAN with a U was up to 1.5 eV too narrow. We have tested no fluoride, whose gap may be several eV too narrow.", "With spin–orbit coupling a gap in r²SCAN+U is usually too narrow, so it needn't be nearer the real one than the gap without.", "r²SCAN+U can choose the wrong magnetic order, or give one to a crystal that really has none."], "caution": "Some of these results are doubtful; see the notes after them.", "values": {"formation_energy_eV_per_atom": -2.927, "energy_above_hull_meV_per_atom": 7, "band_gap_eV": 2.05, "gap_is_direct": true, "least_direct_gap_eV": 2.05, "density_g_per_cm3": 7.02, "volume_Å3_per_atom": 13.93, "magnetic_order": "ferromagnetic", "kind_of_order_is_decided_in_this_method": false, "net_moment_μB_per_formula_unit": 3.0, "formation_energy_with_spin_orbit_eV_per_atom": -2.888, "band_gap_with_spin_orbit_eV": 1.83, "dimensions_of_bonding": 3, "is_polar": false, "nearest_neighbours_Å": {"Mg–F": 2.02, "V–F": 2.12, "Tl–F": 2.9}, "neighbours": {"Tl1": "12 F (6 at 2.90 and 6 at 2.91 Å) [TlF₁₂ cuboctahedron]", "Tl2": "12 F (9 at 2.91 and 3 at 2.93 Å) [TlF₁₂ cuboctahedron]", "Mg": "6 F (3 at 2.02 and 3 at 2.03 Å) [MgF₆ octahedron]", "V": "6 F at 2.12 Å [VF₆ octahedron]", "F1": "2 Mg at 2.03 Å (180° apart) and 4 Tl (2 at 2.91 and 2 at 2.93 Å)", "F2": "1 Mg at 2.02 Å, 1 V at 2.12 Å and 4 Tl (1 at 2.90 and 3 at 2.91 Å)"}, "shortest_distances_of_other_pairs_Å": {"Tl–Mg": 3.54, "Tl–V": 3.56}, "lowest_mixture_of_other_formulas": [{"formula": "Tl2VF5", "space_group": "C2/c", "share_of_atoms": 0.533, "formation_energy_eV_per_atom": -2.614, "structure_is_from": "Alexandria"}, {"formula": "MgF2", "space_group": "P4_2/mnm", "share_of_atoms": 0.4, "formation_energy_eV_per_atom": -3.849, "structure_is_from": "the Materials Project"}, {"formula": "Tl", "share_of_atoms": 0.067}], "energy_above_that_mixture_meV_per_atom": 7}, "structure": {"cell": {"a": 5.815, "c": 7.134}, "sites": [["Tl", "1a", 0, 0, 0], ["Tl", "2d", "1/3", "2/3", 0.3359], ["Mg", "2d", "1/3", "2/3", 0.8393], ["V", "1b", 0, 0, 0.5], ["F", "3e", 0.5, 0, 0], ["F", "6i", 0.1707, 0.8293, 0.673]], "relaxed_in": "r²SCAN+U (U = 1 eV on V)", "before_relaxation": {"source": "a calculated one from the Alexandria database", "space_group": "P-3m1", "cell": {"a": 5.914, "c": 7.257}, "sites": [["Tl", "1a", 0, 0, 0], ["Tl", "2d", "1/3", "2/3", 0.3356], ["Mg", "2d", "1/3", "2/3", 0.8393], ["V", "1b", 0, 0, 0.5], ["F", "3e", 0.5, 0, 0], ["F", "6i", 0.171, 0.829, 0.6734]]}}, "notes_on_the_results": {"notes": ["The lowest orders that were compared lie within 1 meV per magnetic atom of each other, so in this method the crystal would order only below about 10 K, if at all, unless other pairs of spins couple more strongly.", "Through its 12 F, Tl1 shares faces with 6 Tl, 6 Mg and 2 V, and corners with 12 Tl. Through its 12 F, Tl2 shares faces with 6 Tl, 5 Mg and 3 V, and corners with 12 Tl. Through its 6 F, Mg shares faces with 8 Tl, and corners with 3 Mg (Mg–F–Mg 180°) and 3 V. Through its 6 F, V shares faces with 8 Tl, and corners with 6 Mg.", "The magnetic order is undecided, since the lowest states are too close to rank with confidence.", "Occupations of the d shells' natural orbitals, out of 1 for each spin, with U = 1 eV on V: V, majority 0.99 × 3, 0.10 × 2 and minority 0.09 × 2, 0.03 × 3.", "The band gap is direct, at L. Both edges of the gap belong to the majority spin. The valence bands are as high at M, to within 0.01 eV."]}, "run_times": {"relaxation_and_ground_state": ["The learned potential PET-OMat, first guess at the structure, which DFT may not use (15 atoms): 11 s on 4 vCPUs (AMD EPYC).", "Our DFT code, r²SCAN+U single point, 6 runs: from 10 s (15 atoms, 36 k-points, light settings) to 31 s (30 atoms, 24 k-points, spin-polarised, light settings) on 4 vCPUs (Intel Xeon), summing to 1.9 min.", "Our DFT code, r²SCAN+U single point (30 atoms, 24 k-points, spin-polarised, light settings): 10 s on 16 vCPUs (Intel Xeon).", "Our DFT code, r²SCAN+U relaxation, 4 runs (spin-polarised): from 8 s (15 atoms, 243 k-points, 2 steps) to 15 s (30 atoms, 144 k-points, 2 steps) on 16 vCPUs (AMD EPYC), summing to 42 s.", "Our DFT code, r²SCAN+U single point with band energies, 2 runs (15 atoms, 288 k-points, spin-polarised): 8 s (bands at 13 k-points) and 9 s (bands at 38 k-points) on 16 vCPUs (AMD EPYC).", "Our DFT code, r²SCAN+U single point with band energies (15 atoms, 36 k-points, bands at 10 k-points, spin-polarised): 17 s on 4 vCPUs (Intel Xeon).", "Our DFT code, r²SCAN+U+SOC single point with band energies, 2 runs (15 atoms, 36 k-points): 10 s (bands at 10 k-points) and 11 s (with a search for the band edges over many further k-points) on 16 vCPUs (AMD EPYC).", "Together these used 34 vCPU-minutes."]}}